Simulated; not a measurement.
{"formula": "MnNi2Pd6", "space_group": "C2/m", "property": "magnetocrystalline anisotropy and orbital moments", "method": {"name": "r²SCAN with spin–orbit coupling, in the projected form, by second variation, summed by tetrahedra", "program": "dft", "known_error": "On 20 ferromagnetic metals in our tests, given their measured structures and orders, it had the measured easy direction for 16 and the anisotropy constant within a factor of two for 10, but another order can reverse its sign. r²SCAN has no unique form for spins that can tilt. On 60 random magnets with small cells, in the DFT code but with smearing, older PAW data and coarser k-meshes, the spin–orbit part in its multicollinear form, which we trust less, differed from the projected form's by a median of 21%, and had the other sign for 6. In the projected form, second variation came within 10% of self-consistent runs for 56 of the 58 of those that had both."}, "notes": ["The anisotropy field is 2K/M, the magnetic hardness is √(K/μ₀M²), and the bound on the energy product is for a coercivity as large as that field.", "The anisotropy is for 0 K, and includes the dipolar energy. We haven't tested the orbital moments against measurements.", "An element's sites are numbered as they come in the structure.", "The remaining notes are on the crystal's structure and ground state.", "r²SCAN can give a metal moments that are too large, or that the real one lacks, and can choose the wrong order."], "values": {"anisotropy_constant_MJ_per_m3": 0.17, "anisotropy_energy_meV_per_magnetic_atom": 0.044, "easy_axis": "[0.16 0 1]", "hard_axis": "[1 0 0.11]", "direction_is_clear_of_the_k_point_error": true, "anisotropy_field_T": 0.58, "magnetic_hardness_parameter": 0.64, "bound_on_the_energy_product_kJ_per_m3": 102, "spin_magnetisation_T": 0.72, "orbital_moments_μB": {"spins along [0.16 0 1]": {"Mn": 0.011, "Ni": 0.075, "Pd1": 0.032, "Pd2": 0.017, "Pd3": 0.018}, "spins along b": {"Mn": 0.016, "Ni": 0.076, "Pd1": 0.028, "Pd2": 0.023, "Pd3": 0.02}}}, "structure": {"cell": {"a": 8.435, "b": 3.893, "c": 8.044, "beta": 105.98}, "sites": [["Mn", "2a", 0, 0, 0], ["Ni", "4i", 0.3292, 0, 0.7703], ["Pd", "4i", 0.0028, 0, 0.3234], ["Pd", "4i", 0.3334, 0, 0.4442], ["Pd", "4i", 0.3355, 0, 0.1041]], "relaxed_in": "r²SCAN", "starting_structure": "a calculated one from the Alexandria database"}, "ground_state": {"method": "r²SCAN", "program": "dft", "energy_above_hull_meV_per_atom": 41, "magnetic_order": "ferromagnetic"}, "notes_on_the_results": {"notes": ["Spin–orbit coupling is added to the collinear state by second variation. In r²SCAN the spin moments within atomic spheres are Mn 4.03, Ni 1.13, Pd1 0.31, Pd2 0.22, Pd3 0.28 μB. The magnetic atoms are taken to be those of Mn and Ni.", "The easiest direction is [0.16 0 1]. Spins along b cost 0.044 meV per magnetic atom more, and along [1 0 0.11], the hardest, 0.125. The barrier between the first two is K = 0.166 MJ/m³, to within about 0.028 from the k-points and how they are summed.", "In meV per magnetic atom, the energy along b less that along [0.16 0 1] is made of +0.060 from spin–orbit coupling in second variation with smearing, +0.003 from removing the smearing and −0.019 from the dipolar fields between the atoms (without a sample's shape). Half the change in each element's spin–orbit energy is Mn −0.042, Ni +0.000, Pd +0.111. That splits what two elements cause together equally between them, and would add up to the first part if second order were exact.", "Orbital moments are means over a site's atoms, projected on orthogonalised (Löwdin) atomic orbitals, in second variation, and positive where parallel to the atom's spin.", "The dipolar part is summed over the spin density of the run without spin–orbit coupling. It leaves out each atom's field on itself, taking an atom to be all the points that lie nearest to it. With touching spheres as the atoms, it would be −0.020 meV per magnetic atom, in place of −0.019.", "In its projected form, r²SCAN sees the spin density only along the direction that is being tested, so a tilt of the spins away from that direction has no exchange field.", "The finest k-mesh has 2,400 points. The directions' energies are summed on it by tetrahedra, which have no smearing but converge more slowly with the k-mesh. The density, the spin and orbital moments and the elements' shares have a Gaussian smearing of 0.1 eV. The PAW data and the cutoff, of 528 eV, are the defaults of the DFT code."]}, "run_times": {"this_property": ["r²SCAN single point (9 atoms, 300 k-points, spin-polarised): 20 s on 8 vCPUs (Intel Xeon).", "NumPy and SciPy, dipolar sum over the spin density: 3 s on 8 vCPUs (Intel Xeon).", "r²SCAN single point with force-theorem magnetic anisotropy, continued from the converged state, 2 runs (9 atoms, 300 k-points, spin-polarised): 2.1 min and 3.4 min (2,400-point k-mesh for the non-self-consistent bands) on 8 vCPUs (Intel Xeon).", "Together these used 47 vCPU-minutes."]}}